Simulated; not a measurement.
{"formula": "Au3SnSb2", "space_group": "I4/mmm", "property": "orbital make-up of the electronic states", "method": {"name": "r²SCAN, with Löwdin's projections of the states", "program": "our DFT code", "known_error": "In our tests on 61 crystals, our DFT code and VASP agreed within 0.05 eV on a centre and 1 point on a share nine times in ten, but another choice of orbitals often changes a share by 10 to 60% of itself, and typically moves a centre by 0.1 eV, or by 0.3 for an early metal's d and 0.7 for a metal's p."}, "notes": ["Our DFT code projects the states on free atoms' orbitals, made orthogonal by Löwdin's method, and our own script averages over energy, so counts and shares are approximate.", "A shell's centre is the mean energy of the middle 80% of its filled states, over all its element's atoms, and its marks are the means around their 10% and 90% points. Its count includes its share of the bonds, so a formally empty shell has one too.", "Energies are from the Fermi level, and states are counted down to −12 eV, or −17 for Sn 5s, Sn 5p, Sb 5s and Sb 5p. A shell may have gaps between its marks, so its centre is a mean and needn't be a level. Weight in a distant band can pull a mark far out, and the centre too.", "Densities of states are of both spins, and are converged to about 5%, except beside narrow peaks and in dips. Those at the Fermi level are averaged over about 0.1 eV, so beside a steep edge they take in its tail.", "The rest of the states lies in shells that aren't named, such as most elements' outer s, or in no orbital, as between the atoms. Most metals' empty p shells aren't projected on, so their neighbours' counts and shares take in part of that weight.", "These states are calculated without spin–orbit coupling, which would split Au 5d, Sb 5p and Sn 5p."], "structure": {"cell": {"a": 4.01, "c": 17.399}, "sites": [["Au", "2a", 0, 0, 0], ["Au", "4e", 0, 0, 0.3307], ["Sn", "2b", 0, 0, 0.5], ["Sb", "4e", 0, 0, 0.1577]], "relaxed_in": "r²SCAN", "starting_structure": "a calculated one from the Alexandria database"}, "values": {"filled_shells": {"Au 5d": {"electrons_per_atom": 9.6, "centre_eV": -4.8, "lower_mark_eV": -5.9, "upper_mark_eV": -3.5}, "Sn 5s": {"electrons_per_atom": 1.8, "centre_eV": -6.91, "lower_mark_eV": -9.2, "upper_mark_eV": -1.6}, "Sn 5p": {"electrons_per_atom": 2.4, "centre_eV": -3.57, "lower_mark_eV": -7.1, "upper_mark_eV": -0.6}, "Sb 5s": {"electrons_per_atom": 1.8, "centre_eV": -9.27, "lower_mark_eV": -11.0, "upper_mark_eV": -2.7}, "Sb 5p": {"electrons_per_atom": 3.4, "centre_eV": -3.35, "lower_mark_eV": -6.3, "upper_mark_eV": -0.5}}, "states_at_the_fermi_level_per_eV_per_atom": 0.34, "mean_states_per_eV_per_atom_in_ranges_from_the_fermi_level": {"−1.5 to 0 eV": 0.46, "−0.3 to 0 eV": 0.4, "0 to 0.3 eV": 0.36, "0 to 1.5 eV": 0.4}, "shares_at_the_fermi_level_percent": {"Sb 5p": 49, "Sn 5p": 19, "Au 5d": 13, "Sn 5s": 4, "Sb 5s": 3, "the rest": 12}, "states_at_the_fermi_level_per_eV_per_atom_of_its_element": {"Au 5d": 0.09, "Sn 5s": 0.073, "Sn 5p": 0.39, "Sb 5s": 0.031, "Sb 5p": 0.51}}, "ground_state": {"method": "r²SCAN", "program": "our DFT code", "energy_above_hull_meV_per_atom": 18, "magnetic_order": "none"}, "notes_on_the_results": {"notes": ["Within 1.5 eV of the Fermi level the density of states, per eV and atom and averaged over about 0.1 eV, is highest (0.52) at −0.60 eV. Within 1.5 eV of the Fermi level it is lowest (0.34) at the Fermi level."]}, "run_times": {"this_property": ["Our DFT code, r²SCAN single point with density of states (6 atoms, 9×9×9 k-mesh, 17×17×17 k-mesh for the density of states): 19 s on 16 vCPUs (AMD EPYC)."]}}